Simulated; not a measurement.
{"formula": "ZrFe2CP", "space_group": "Cmcm", "property": "altermagnetism and spin splitting", "method": {"name": "r²SCAN", "program": "dft", "known_error": "Its classing of a given order agreed with a second analysis for all 137 antiferromagnets in our tests, so it is as sure as the calculated order and structure."}, "notes": ["The remaining notes are on the crystal's structure and ground state.", "r²SCAN puts the magnetic metals Cr, Fe and Co too low in energy beside many of their compounds, so one that has been made can seem unstable, most of all where that element is among its competing phases.", "r²SCAN can give a metal moments that are too large, or that the real one lacks, and can choose the wrong order."], "values": {"is_altermagnet": false, "largest_spin_moment_within_a_sphere_μB": 1.71, "best_other_order_less_best_altermagnet_meV_per_magnetic_atom": -44}, "structure": {"cell": {"a": 3.389, "b": 10.732, "c": 6.657}, "sites": [["Zr", "4c", 0, 0.4671, 0.25], ["Fe", "8f", 0, 0.1676, 0.0522], ["C", "4a", 0, 0, 0], ["P", "4c", 0, 0.7375, 0.25]], "relaxed_in": "r²SCAN", "starting_structure": "a calculated one, made by putting other elements into a structure from the Materials Project or the Crystallography Open Database and relaxing it with the learned potential PET-OMat"}, "ground_state": {"method": "r²SCAN", "program": "dft", "energy_above_hull_meV_per_atom": 53, "magnetic_order": "antiferromagnetic"}, "notes_on_the_results": {"notes": ["In the calculated order, spins are parallel out to 2.55 Å, and opposed in all of the Fe–Fe pairs at 2.63 Å and in none at 3.39 Å. The real crystal's pattern can be another.", "It isn't an altermagnet, since a translation takes one spin's atoms to the other's, which makes the two spins' bands the same at every k-point. Of the orders that were searched, the best altermagnet lies 44 meV per Fe higher. That compares the best order of each sort on the structure and k-points of the search's rougher runs, and so leaves out what each gains by relaxing."]}}